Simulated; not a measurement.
{"formula": "Rb3BiPa2O9", "space_group": "P-3m1", "property": "orbital make-up of the electronic states", "method": {"name": "r²SCAN, with Löwdin's projections of the states", "program": "our DFT code", "known_error": "In our tests on 61 crystals, our DFT code and VASP agreed within 0.05 eV on a centre and 1 point on a share nine times in ten, but another choice of orbitals often changes a share by 10 to 60% of itself, and typically moves a centre by 0.1 eV, or by 0.3 for an early metal's d and 0.7 for a metal's p."}, "notes": ["Our DFT code projects the states on free atoms' orbitals, made orthogonal by Löwdin's method, and our own script averages over energy, so counts and shares are approximate.", "A shell's centre is the mean energy of the middle 80% of its filled states, over all its element's atoms, and its marks are the means around their 10% and 90% points. Its count includes its share of the bonds, so a formally empty shell has one too.", "What a shell has below the lowest energy that is counted, as in the 2s bands of N, O and F, is left out, so its count can be short.", "Energies are from the valence-band top, and states are counted down to −12 eV, or −17 for Rb 4p and Bi 6s. A shell may have gaps between its marks, so its centre is a mean and needn't be a level. Weight in a distant band can pull a mark far out, and the centre too.", "In reality the 5f states of Pa are much changed by spin–orbit coupling and by correlation, which are left out, so their figures are only a rough guide.", "The shares of the highest filled and the lowest empty state are means over any states that are degenerate with them. Those within 0.3 eV can differ, since a flatter band nearby can outweigh that state.", "The rest of the states lies in shells that aren't named, such as most elements' outer s, or in no orbital, as between the atoms. Most metals' empty p shells aren't projected on, so their neighbours' counts and shares take in part of that weight.", "The d shell of Pa is wide enough to take in part of the neighbours' states, so its weight in the filled states can be too high.", "These states are calculated without spin–orbit coupling, which would split Bi 6p and Rb 4p.", "The remaining notes are on the crystal's structure and ground state.", "Few compounds of Pa have been made, so a missing competing phase is likelier than usual.", "Where empty 5f levels set the gap, that in r²SCAN can be far narrower than a hybrid functional's, and we haven't tested it against measurement.", "With spin–orbit coupling a gap in r²SCAN is usually too narrow, so it needn't be nearer the real one than the gap without."], "structure": {"cell": {"a": 6.114, "c": 7.492}, "sites": [["Rb", "1a", 0, 0, 0], ["Rb", "2d", "1/3", "2/3", 0.3355], ["Bi", "1b", 0, 0, 0.5], ["Pa", "2d", "1/3", "2/3", 0.8283], ["O", "3e", 0.5, 0, 0], ["O", "6i", 0.1643, 0.8357, 0.6641]], "relaxed_in": "r²SCAN", "starting_structure": "a calculated one from the Alexandria database"}, "values": {"filled_shells": {"Rb 4p": {"electrons_per_atom": 5.9, "centre_eV": -8.63, "lower_mark_eV": -8.8, "upper_mark_eV": -8.3}, "Bi 6s": {"electrons_per_atom": 1.1, "centre_eV": -8.45, "lower_mark_eV": -12.6, "upper_mark_eV": -7.5}, "Bi 6p": {"electrons_per_atom": 1.1, "centre_eV": -3.74, "lower_mark_eV": -4.4, "upper_mark_eV": -2.0}, "Pa 6d": {"electrons_per_atom": 1.7, "centre_eV": -2.56, "lower_mark_eV": -5.8, "upper_mark_eV": -1.6}, "Pa 5f": {"electrons_per_atom": 1.5, "centre_eV": -1.52, "lower_mark_eV": -2.7, "upper_mark_eV": -0.6}, "O 2p": {"electrons_per_atom": 4.8, "centre_eV": -1.57, "lower_mark_eV": -3.5, "upper_mark_eV": -0.3}}, "shares_within_0.3_eV_of_the_valence_band_top_percent": {"O 2p": 91, "Pa 5f": 3, "the rest": 5}, "shares_within_0.3_eV_of_the_conduction_band_bottom_percent": {"O 2p": 40, "Bi 6s": 24, "Pa 5f": 24, "Pa 6d": 3, "the rest": 10}, "shares_of_the_highest_filled_state_percent": {"O 2p": 86, "Pa 5f": 4, "the rest": 10}, "shares_of_the_lowest_empty_state_percent": {"O 2p": 42, "Bi 6s": 26, "Pa 5f": 16, "Pa 6d": 6, "the rest": 10}}, "ground_state": {"method": "r²SCAN", "program": "our DFT code", "energy_above_hull_meV_per_atom": 0, "magnetic_order": "none"}, "notes_on_the_results": {"notes": ["The highest energy at which Rb 4p holds most of the states is −8.48 eV, with no empty range between that and the next filled states."]}, "run_times": {"this_property": ["Our DFT code, r²SCAN single point with density of states (15 atoms, 100 k-points, 968-point k-mesh for the density of states): 21 s on 16 vCPUs (Intel Xeon)."]}}